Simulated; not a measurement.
{"formula": "NiIr3Sb12", "space_group": "R-3", "property": "plasma frequency and Fermi velocity", "method": {"name": "r²SCAN+rVV10", "program": "The DFT code and BoltzTraP2 26.3.1", "known_error": "In our tests on 28 metals, its plasma frequencies missed the measured ones by 13% in the median and were mostly too high, most of all in the magnets Fe and FeSn, at 1.7 and 2.6 times the measured."}, "notes": ["BoltzTraP2 interpolated the bands from 239 irreducible k-points. The sums over the Fermi surface are at 300 K, without spin–orbit coupling. The plasma frequency is Drude's, unscreened. All electrons are taken to have one mean free path λ, which isn't calculated. Correlations that make electrons heavier are left out."], "values": {"plasma_frequency_eV": 1.82, "rms_fermi_velocity_1e5_m_per_s": 3.4, "resistivity_times_mean_free_path_1e-16_ohm_m2": 53.3, "lowest_plasma_frequency_eV": 1.53, "highest_plasma_frequency_eV": 1.96, "resistivity_times_mean_free_path_along_best_axis_1e-16_ohm_m2": 46.8, "resistivity_times_mean_free_path_along_worst_axis_1e-16_ohm_m2": 74.3}, "structure": {"cell": {"a": 13.106, "c": 8.03}, "sites": [["Ni", "3a", 0, 0, 0], ["Ir", "9e", 0.5, 0, 0], ["Sb", "18f", 0.0098, 0.1725, 0.8325], ["Sb", "18f", 0.0561, 0.6042, 0.2916]], "relaxed_in": "r²SCAN+rVV10", "starting_structure": "a calculated one, made by putting other elements into a structure from the Materials Project or the Crystallography Open Database and relaxing it with the learned potential PET-OMat"}, "ground_state": {"method": "r²SCAN+rVV10", "program": "dft", "energy_above_hull_meV_per_atom": 27, "magnetic_order": "none"}, "notes_on_the_results": {"notes": ["The plasma frequency is 1.96 eV in the ab plane and 1.53 along c, with a root mean square of 1.82. On their own k-mesh, these sums have 0.27 states per eV and atom at the Fermi level.", "The resistivity times λ is 46.8 × 10⁻¹⁶ Ω m² in the ab plane and 74.3 along c, with a harmonic mean of 53.3."]}, "run_times": {"this_property": ["r²SCAN+rVV10 single point with band energies, 5 runs (16 atoms, 5×5×5 k-mesh): from 15 s (bands at 40 k-points) to 61 s (bands at 320 k-points) on 16 vCPUs (Intel Xeon), summing to 3.0 min.", "BoltzTraP2, band interpolation and Boltzmann transport, 3 runs (16 atoms, 5 bands): from 1 s (40 irreducible k-points) to 2 s (239 irreducible k-points) on 4 vCPUs (AMD EPYC), summing to 5 s.", "Together these used 49 vCPU-minutes."]}}